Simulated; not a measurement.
{"material": "amorphous SiO₂/largely crystalline HfO₂ with an oxide layer of 50% Ga and 50% Zr", "family": "dipole layers between amorphous silica and largely crystalline hafnia", "design": {"dopant": "Zr", "codopant": "Ga", "share": 50}, "added_cations_1e14_per_cm2": {"Ga": 3.63, "Zr": 3.63}, "method": "Learned potentials made this structure. NEP89 quenched the two films, and PET-MAD relaxed them, and then, with every mass set to 25 u, melted the middle of the stack at 5000 K, held it at 3200 K for 4.5 ps, cooled it to 1400 K in 9 ps and then to 100 K, and relaxed it. r²SCAN at 500 eV (PAW, Γ point, dipole correction) then relaxed it for up to 12 steps, towards 0.12 eV/Å. Atoms tagged 0 stayed where the potentials put them, and those tagged 2 moved as one body. The undoped stacks' and crystalline oxides' values were calculated beforehand in the DFT code, with the same PAW files. A threshold shift is the vacuum step of a blank, which is the same stack with a layer of HfO₂, less this stack's.", "check_against_measurements": "This method missed its check: for six elements, differences between mean shifts were 0.32 V off, where 0.25 was allowed and predicting no change gives 0.44. That supports a large change's direction, and not its size. The other quantities are unchecked. No measured shift was compared for Ga. No measured shift was compared for Zr.", "limits": "There is no silicon channel, gate metal or fixed charge, and the layer was put at the interface by hand. The potentials have no explicit long-range electrostatics. PET-MAD's energies favour large dipoles more than r²SCAN's do, so it probably exaggerates differences between layers. The slab's free faces can set its gap. The melt's height is fixed by an assumed volume for each oxide, which the added thickness mostly repeats.", "note": "This is one small glass. Its step scatters from glass to glass by 0.6 to 1.2 V, depending on the layer, so only the mean of many is a prediction. A state's shares are as the DFT code divides it among the atoms, and another division would give other shares.", "zero_of_the_shifts": "The blank only adds HfO₂ to HfO₂, which should shift nothing, yet its vacuum step lies 0.26 ± 0.05 V from that of the stack with no layer, for an unknown cause. So the zero of these shifts is unsure by about that much, and those from the blank were mostly more negative than the measured ones.", "threshold_shift_of_all_cells_V": {"mean": 0.006, "standard_error": 0.062, "cells": 125, "mean_from_the_stack_with_no_layer": 0.278}, "r2SCAN": {"vacuum_step_hafnia_less_silica_eV": -0.984, "slab_gap_eV": 3.876, "highest_filled_state_shares": {"O": 0.95, "Si": 0.0, "Hf": 0.05, "Ga": 0.0, "Zr": 0.0}, "lowest_empty_state_shares": {"O": 0.58, "Si": 0.04, "Hf": 0.17, "Ga": 0.16, "Zr": 0.05}, "threshold_shift_V": -1.015, "largest_force_left_eV_per_angstrom": 0.319, "dopants": {"Ga": {"effective_coordination_number": 4.05, "oxygen_bond_angstrom": 1.862, "share_of_its_oxygens_on_Si": 0.46, "share_of_its_oxygens_on_Hf": 0.46}, "Zr": {"effective_coordination_number": 5.75, "oxygen_bond_angstrom": 2.098, "share_of_its_oxygens_on_Si": 0.21, "share_of_its_oxygens_on_Hf": 0.71}}, "Si_O_Si_bridges": 43, "oxygens_on_one_Si": 10, "O_O_bonds": 0}, "HSE06_on_that_structure": {"vacuum_step_hafnia_less_silica_eV": -1.035, "slab_gap_eV": 4.958}, "structure_from_the_learned_potentials": {"cell_angstrom": [10.5, 10.5, 29.0], "elements": "O O O O Si O O Si O O O Si O O Si O O Si O O O O O O O O O O Si O Si O Si O O Si O Si O O O O Si O Si O O Si O O Si Si Si O O Si O O O O O Si Si O Si Si O Si Si Si O O O O O O O O O O O Hf Hf O Hf Hf O O O O O O O O O O O O O Hf O Hf O Hf O O O Hf O O O O Hf O O O O O Hf O Hf O Hf Hf Hf Hf Hf Hf Hf Hf O O O Hf Hf O O Hf O O O Hf O Hf O O O O O Ga Zr Ga O O Zr Ga O O Zr Ga O O O O O Zr", "tags": "1011110101001111001100110100100110001000100101010101011100000001010010011121111122212121112221212222221212111222111122121121111121221222222211121111111111111111111111", "positions_angstrom": [[2.444, 3.752, 11.58], [8.316, 8.392, 5.513], [5.014, 3.547, 11.804], [10.29, 8.69, 13.714], [1.319, 2.536, 11.621], [7.864, 3.785, 11.754], [6.318, 6.711, 5.334], [5.043, 1.867, 11.893], [1.421, 1.264, 5.588], [6.558, 10.322, 10.322], [6.534, 1.057, 6.013], [5.37, 5.598, 6.026], [4.028, 9.504, 10.262], [4.031, 5.162, 9.846], [8.717, 8.719, 13.37], [10.395, 3.221, 11.942], [9.181, 1.003, 5.655], [1.27, 0.757, 8.885], [1.277, 1.785, 10.158], [8.702, 1.396, 10.841], [0.269, 9.429, 5.789], [5.67, 9.144, 5.821], [8.531, 7.414, 12.394], [3.12, 7.482, 9.011], [2.613, 5.385, 7.629], [6.761, 6.393, 10.957], [7.86, 4.992, 8.191], [8.038, 2.604, 7.371], [3.79, 4.62, 11.357], [3.978, 0.631, 5.789], [2.709, 4.539, 6.245], [9.261, 6.116, 10.182], [2.635, 8.686, 10.023], [3.137, 3.019, 6.542], [5.168, 0.045, 8.087], [8.206, 8.943, 8.413], [1.477, 9.726, 9.483], [0.126, 0.5, 6.172], [1.202, 4.577, 5.653], [2.591, 0.856, 7.958], [1.445, 1.527, 12.87], [9.595, 8.329, 7.835], [6.825, 8.054, 6.096], [4.324, 5.757, 12.458], [2.78, 1.459, 6.458], [4.653, 1.514, 10.348], [8.992, 4.563, 5.851], [8.186, 7.152, 10.835], [10.44, 6.802, 5.861], [4.118, 1.194, 12.975], [10.389, 5.257, 6.334], [1.481, 0.768, 14.306], [3.793, 6.082, 8.47], [8.262, 9.963, 12.439], [9.422, 3.496, 9.63], [7.531, 0.47, 11.46], [3.939, 5.173, 5.357], [8.042, 10.459, 7.848], [7.034, 8.044, 7.725], [0.086, 0.824, 7.784], [4.993, 6.322, 7.427], [9.786, 8.22, 6.219], [7.77, 4.099, 6.841], [8.26, 8.533, 9.98], [9.235, 4.966, 9.06], [5.075, 0.076, 9.69], [6.305, 4.276, 6.183], [5.329, 0.082, 6.464], [9.054, 2.955, 11.085], [7.97, 1.132, 6.736], [10.423, 5.112, 7.968], [2.104, 8.078, 11.422], [4.182, 5.419, 17.951], [1.154, 3.756, 18.252], [5.735, 7.058, 23.611], [9.718, 7.11, 19.874], [6.584, 4.681, 17.524], [4.506, 3.687, 20.063], [2.633, 1.866, 19.187], [9.318, 1.639, 18.175], [8.497, 1.806, 21.849], [1.777, 8.803, 23.238], [4.364, 0.054, 22.138], [4.782, 10.437, 19.957], [9.611, 3.556, 22.138], [5.725, 5.267, 19.475], [5.775, 5.301, 21.655], [9.17, 5.3, 17.98], [2.189, 6.897, 13.951], [1.646, 6.804, 16.879], [8.177, 7.052, 23.664], [2.925, 0.054, 23.662], [3.248, 5.305, 21.85], [2.465, 4.139, 15.801], [0.484, 7.056, 23.61], [1.122, 0.937, 17.512], [5.735, 3.554, 23.613], [0.527, 8.802, 21.653], [2.925, 3.554, 23.666], [1.776, 5.304, 23.238], [8.176, 0.053, 23.662], [7.029, 8.803, 23.239], [2.353, 9.033, 18.748], [1.777, 1.802, 23.238], [4.326, 2.249, 17.365], [0.525, 5.305, 21.651], [6.972, 7.022, 19.459], [8.439, 7.44, 18.189], [2.633, 1.345, 15.31], [3.248, 1.805, 21.849], [8.499, 8.803, 21.849], [8.496, 5.305, 21.848], [8.145, 5.021, 15.85], [9.827, 3.483, 20.008], [9.967, 8.872, 17.792], [7.774, 8.803, 14.68], [8.176, 3.556, 23.665], [5.775, 1.796, 21.656], [0.277, 5.229, 19.345], [0.525, 1.795, 21.654], [2.403, 2.533, 17.042], [10.336, 0.01, 20.002], [7.028, 1.802, 23.24], [5.718, 8.715, 19.354], [0.666, 8.683, 19.56], [8.097, 3.295, 18.451], [4.697, 1.852, 19.357], [9.955, 0.235, 16.935], [4.362, 3.555, 22.142], [6.07, 2.056, 16.285], [2.925, 7.054, 23.663], [5.776, 8.802, 21.655], [1.677, 6.661, 19.576], [9.614, 0.055, 22.136], [7.028, 5.304, 23.24], [3.248, 8.804, 21.848], [0.485, 3.556, 23.607], [4.363, 7.056, 22.139], [5.735, 0.055, 23.611], [0.484, 0.054, 23.61], [9.981, 5.245, 15.219], [1.358, 5.672, 15.384], [7.224, 5.356, 14.148], [9.613, 7.055, 22.136], [5.566, 0.208, 15.572], [4.79, 8.355, 17.569], [4.775, 8.698, 14.153], [7.555, 6.913, 16.462], [4.946, 6.546, 15.417], [4.127, 10.48, 14.335], [6.54, 5.04, 12.397], [1.436, 8.404, 13.062], [7.962, 2.982, 16.232], [6.555, 1.464, 12.298], [3.101, 7.218, 18.221], [4.037, 7.017, 13.877], [0.05, 0.656, 15.065], [4.496, 7.119, 19.96], [6.164, 8.447, 15.904], [4.978, 4.949, 16.372], [7.174, 3.993, 19.955], [2.253, 9.83, 13.978], [5.318, 3.544, 15.27], [6.546, 1.874, 18.301], [7.19, 9.095, 17.874], [0.613, 1.841, 19.484]]}, "structure_after_r2SCAN": {"cell_angstrom": [10.5, 10.5, 29.0], "elements": "O O O O Si O O Si O O O Si O O Si O O Si O O O O O O O O O O Si O Si O Si O O Si O Si O O O O Si O Si O O Si O O Si Si Si O O Si O O O O O Si Si O Si Si O Si Si Si O O O O O O O O O O O Hf Hf O Hf Hf O O O O O O O O O O O O O Hf O Hf O Hf O O O Hf O O O O Hf O O O O O Hf O Hf O Hf Hf Hf Hf Hf Hf Hf Hf O O O Hf Hf O O Hf O O O Hf O Hf O O O O O Ga Zr Ga O O Zr Ga O O Zr Ga O O O O O Zr", "tags": "1011110101001111001100110100100110001000100101010101011100000001010010011121111122212121112221212222221212111222111122121121111121221222222211121111111111111111111111", "positions_angstrom": [[2.251, 3.869, 11.472], [8.316, 8.392, 5.513], [4.848, 3.505, 11.748], [10.267, 8.525, 13.662], [1.204, 2.589, 11.532], [7.696, 3.762, 11.426], [6.318, 6.711, 5.334], [5.03, 1.853, 11.795], [1.421, 1.264, 5.588], [6.484, 10.211, 10.398], [6.534, 1.057, 6.013], [5.37, 5.598, 6.026], [3.962, 9.517, 10.258], [4.034, 5.114, 9.784], [8.72, 8.779, 13.317], [10.228, 3.115, 11.922], [9.181, 1.003, 5.655], [1.27, 0.757, 8.885], [1.23, 1.831, 10.088], [8.588, 1.37, 10.632], [0.269, 9.429, 5.789], [5.67, 9.144, 5.821], [8.368, 7.515, 12.356], [3.133, 7.494, 8.966], [2.613, 5.385, 7.629], [6.69, 6.425, 10.843], [7.86, 4.992, 8.191], [8.038, 2.604, 7.371], [3.671, 4.601, 11.274], [3.978, 0.631, 5.789], [2.709, 4.539, 6.245], [9.22, 6.113, 10.198], [2.605, 8.661, 9.989], [3.137, 3.019, 6.542], [5.168, 0.045, 8.087], [8.206, 8.943, 8.413], [1.451, 9.728, 9.493], [0.126, 0.5, 6.172], [1.202, 4.577, 5.653], [2.591, 0.856, 7.958], [1.512, 1.582, 12.72], [9.595, 8.329, 7.835], [6.825, 8.054, 6.096], [4.213, 5.757, 12.311], [2.78, 1.459, 6.458], [4.709, 1.531, 10.23], [8.992, 4.563, 5.851], [8.123, 7.168, 10.803], [10.44, 6.802, 5.861], [4.105, 1.068, 12.778], [10.389, 5.257, 6.334], [1.487, 0.676, 14.044], [3.793, 6.082, 8.47], [8.383, 10.076, 12.398], [9.499, 3.493, 9.575], [7.505, 0.467, 11.419], [3.939, 5.173, 5.357], [8.042, 10.459, 7.848], [7.034, 8.044, 7.725], [0.086, 0.824, 7.784], [4.993, 6.322, 7.427], [9.786, 8.22, 6.219], [7.77, 4.099, 6.841], [8.275, 8.555, 9.971], [9.235, 4.966, 9.06], [5.054, 0.039, 9.683], [6.305, 4.276, 6.183], [5.329, 0.082, 6.464], [8.952, 2.911, 10.951], [7.97, 1.132, 6.736], [10.423, 5.112, 7.968], [2.064, 7.939, 11.327], [4.163, 5.336, 17.545], [1.134, 3.579, 17.818], [5.747, 6.981, 23.184], [9.758, 7.023, 19.417], [6.575, 4.532, 17.131], [4.48, 3.612, 19.636], [2.665, 1.73, 18.753], [9.275, 1.515, 17.855], [8.51, 1.73, 21.422], [1.79, 8.726, 22.811], [4.376, -0.022, 21.711], [4.766, 10.345, 19.533], [9.624, 3.48, 21.711], [5.742, 5.152, 19.063], [5.788, 5.224, 21.228], [9.139, 5.202, 17.571], [2.149, 6.859, 13.976], [1.334, 6.242, 17.003], [8.189, 6.976, 23.237], [2.937, -0.023, 23.235], [3.261, 5.228, 21.423], [2.591, 4.023, 15.454], [0.496, 6.979, 23.183], [1.039, 0.842, 17.132], [5.747, 3.477, 23.186], [0.539, 8.726, 21.226], [2.938, 3.477, 23.238], [1.789, 5.227, 22.81], [8.188, -0.023, 23.235], [7.042, 8.726, 22.812], [2.247, 8.895, 18.08], [1.79, 1.725, 22.811], [4.39, 2.307, 16.984], [0.538, 5.228, 21.224], [6.969, 6.898, 19.058], [8.438, 7.334, 17.797], [2.681, 1.143, 15.067], [3.26, 1.729, 21.422], [8.512, 8.727, 21.422], [8.509, 5.228, 21.421], [8.175, 4.891, 15.532], [9.857, 3.47, 19.558], [9.931, 8.786, 17.388], [7.873, 8.998, 14.667], [8.188, 3.479, 23.238], [5.788, 1.719, 21.229], [0.393, 5.221, 18.823], [0.537, 1.718, 21.227], [2.434, 2.382, 16.732], [10.347, -0.078, 19.596], [7.04, 1.726, 22.813], [5.746, 8.639, 18.993], [0.655, 8.614, 19.131], [8.144, 3.205, 18.114], [4.758, 1.778, 18.962], [9.857, 0.144, 16.557], [4.375, 3.478, 21.715], [6.122, 1.997, 15.921], [2.938, 6.977, 23.236], [5.788, 8.725, 21.228], [1.758, 6.697, 19.434], [9.626, -0.022, 21.709], [7.04, 5.227, 22.813], [3.26, 8.727, 21.421], [0.497, 3.479, 23.18], [4.376, 6.979, 21.712], [5.748, -0.022, 23.184], [0.496, -0.022, 23.183], [10.039, 4.937, 14.882], [1.33, 5.457, 15.239], [7.348, 5.305, 13.807], [9.626, 6.978, 21.709], [5.564, 0.128, 15.342], [4.781, 8.243, 17.241], [4.75, 8.645, 13.945], [7.563, 6.816, 16.072], [5.011, 6.437, 15.105], [4.092, 10.402, 14.159], [6.423, 5.001, 12.208], [1.376, 8.268, 12.954], [8.02, 2.85, 15.878], [6.552, 1.505, 12.247], [3.09, 7.081, 17.98], [3.982, 6.99, 13.704], [0.03, 0.603, 14.718], [4.497, 7.033, 19.563], [6.144, 8.364, 15.658], [4.92, 4.785, 15.973], [7.146, 3.852, 19.587], [2.22, 9.75, 13.662], [5.419, 3.47, 14.808], [6.575, 1.761, 17.925], [7.194, 9.012, 17.563], [0.592, 1.774, 19.066]]}, "run_times": ["melt and quench of 2 cells with the learned potential PET-MAD, 64 runs (166 atoms): 2,154 to 4,766 s each on 4 vCPUs (AMD EPYC, Intel Xeon).", "r²SCAN relaxation, 128 runs (166 atoms): 99 to 749 s each on 16 vCPUs (AMD EPYC, Intel Xeon).", "HSE06 single point, 4 runs (166 atoms): 464 to 892 s each on 16 vCPUs (AMD EPYC, Intel Xeon)."]}